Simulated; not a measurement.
{"formula": "BaPd(SO4)2", "space_group": "C2/m", "property": "band gap", "method": {"name": "HSE06, without phonons or spin–orbit coupling, but for the values that name the coupling", "program": "dft", "known_error": "We have no test on such crystals, and in our tests on nine compounds of Pd, Pt or Ir without moments, none an oxide, fluoride or chloride, HSE06 missed the measured gap by 0.3 eV on average, either way."}, "notes": ["If this gap lies between the filled and the empty d levels of Pd, excitations within that shell can absorb light far below it.", "HSE06's band edges were sought on its k-mesh, at points where the ground state's bands lie at or near their edges, and where its own levels pointed to a narrower gap. So a place that symmetry doesn't fix is usually taken from those bands, and is only rough.", "Coordinates of k are in the reciprocal axes of the conventional cell."], "values": {"band_gap_eV": 3.33, "gap_type": "direct", "valence_top_at": "near k = (0.01, 0.5, 0.5)", "conduction_bottom_at": "near k = (0.01, 0.5, 0.5)", "least_direct_gap_eV": 3.33, "band_gap_with_spin_orbit_eV": 3.31}, "structure": {"cell": {"a": 10.408, "b": 5.069, "c": 8.14, "beta": 118.7}, "sites": [["Ba", "2a", 0, 0, 0], ["Pd", "2c", 0, 0, 0.5], ["S", "4i", 0.406, 0, 0.232], ["O", "4i", 0.285, 0, 0.2724], ["O", "4i", 0.3637, 0, 0.0317], ["O", "8j", 0.0027, 0.2606, 0.314]], "relaxed_in": "r²SCAN", "starting_structure": "a calculated one from the Alexandria database"}, "ground_state": {"method": "r²SCAN", "program": "dft", "energy_above_hull_meV_per_atom": 25, "band_gap_eV": 1.62, "magnetic_order": "none"}, "notes_on_the_results": {"notes": ["The valence bands are as high at the zone-boundary point k = (0.5, 0.5, −0.5), to within 0.01 eV.", "The gap with spin–orbit coupling is HSE06's, less the 0.02 eV that the coupling takes from the gap in r²SCAN on this structure."]}, "run_times": {"this_property": ["HSE06 single point with band energies (12 atoms, 60 k-points, bands at 5 k-points): 24 s on 16 vCPUs (AMD EPYC).", "r²SCAN+SOC single point with band energies (12 atoms, 60 k-points, with a search for the band edges over many further k-points): 19 s on 16 vCPUs (AMD EPYC).", "Together these used 11 vCPU-minutes.", "Of these, the runs added for a study of the band edges with spin–orbit coupling (methods run: r²SCAN+SOC) used 5.1 vCPU-minutes.", "A calculation may also rest on runs that weren't added for it."]}}